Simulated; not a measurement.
{"formula": "LiHgOCl", "space_group": "Pmma", "property": "spin–orbit splittings at the band edges", "method": {"name": "r²SCAN with spin–orbit coupling", "program": "dft", "known_error": "In our tests on 11 semiconductors with no atom heavier than tellurium, r²SCAN's split-off energies were typically 5% under the measured ones (in Carrier and Wei, arXiv:cond-mat/0403409), while its gaps are usually too narrow, and its spin splittings have had only one test against measurement (Sakano et al., arXiv:1205.3005)."}, "notes": ["The bands, and so the gap, were made self-consistent with spin–orbit coupling, with no atom moved.", "The crystal has an inversion, which with time reversal keeps every level twofold, so no band's spins are split.", "The remaining notes are on the crystal's structure and ground state.", "The gap in r²SCAN+rVV10 is typically 20 to 30% too narrow, by our tests."], "structure": {"cell": {"a": 9.208, "b": 3.53, "c": 8.785}, "sites": [["Li", "4i", 0.0607, 0, 0.2936], ["Hg", "2b", 0, 0.5, 0], ["Hg", "2f", 0.25, 0.5, 0.7411], ["O", "4j", 0.0284, 0.5, 0.766], ["Cl", "2e", 0.25, 0, 0.0779], ["Cl", "2e", 0.25, 0, 0.4794]], "relaxed_in": "r²SCAN+rVV10", "starting_structure": "a calculated one, made by putting other elements into a structure from the Materials Project or the Crystallography Open Database and relaxing it with the learned potential PET-OMat"}, "values": {"r²SCAN_gap_without_the_coupling_eV": 2.3, "r²SCAN_gap_with_the_coupling_eV": 2.25, "valence_top_at": "Γ", "conduction_bottom_at": "Γ", "valence_spin_splitting_meV": 0, "valence_spin_splitting_coefficient_α_eV_Å": 0, "conduction_spin_splitting_meV": 0, "conduction_spin_splitting_coefficient_α_eV_Å": 0}, "ground_state": {"method": "r²SCAN+rVV10", "program": "dft", "energy_above_hull_meV_per_atom": 23, "magnetic_order": "none"}, "notes_on_the_results": {"notes": ["Without the coupling, neither edge is a threefold level that lies clear of the other bands, so no split-off energy is given."]}, "run_times": {"this_property": ["r²SCAN single point, 2 runs (16 atoms): 8 s (32 k-points) and 14 s (126 k-points) on 4 vCPUs (AMD EPYC).", "r²SCAN single point with band energies (16 atoms, 32 k-points, bands at 48 k-points): 5 s on 16 vCPUs (AMD EPYC).", "r²SCAN single point with band energies (16 atoms, 32 k-points, bands at 4 k-points): 8 s on 4 vCPUs (AMD EPYC).", "r²SCAN+SOC single point with band energies (16 atoms, 32 k-points, with a search for the band edges over many further k-points): 13 s on 16 vCPUs (AMD EPYC).", "Together these used 6.8 vCPU-minutes."]}}